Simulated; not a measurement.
{"what": "The passage of one Zn atom through monolayer 1H-NbS₂ with one S vacancy in the upper face.", "series": ["Metals through monolayer 1H-NbS₂ with one S vacancy in the upper face (the metal changes)", "Zn through openings in monolayer 1H-NbS₂ (the opening changes)", "Zn through sheets with one chalcogen vacancy in the upper face (the sheet changes)"], "method": "Plane-wave PAW DFT in our DFT code, with a smooth cutoff about 360 eV, Gaussian smearing of 0.1 eV, a dipole correction and a search for lower electronic states at each minimum and top. Structures, and every value that names no other method, are from rev-vdW-DF2 on a shifted 2×2 k-mesh, at its own lattice constant. The values of r²SCAN+rVV10, RPBE are single points at those structures, and not their own minima or saddles. RPBE has no dispersion. In our tests r²SCAN+rVV10 made cells of this sheet magnetic with no guest, which is probably false and makes that method's values noisy. Each value under energies includes the change that rev-vdW-DF2 gave on a shifted 4×4 k-mesh. The periodic cell is neutral, with one guest, and the sheet free-standing, with no substrate, metal film or field. Energies are static, with no zero-point or thermal terms, and with collinear spin and no spin–orbit coupling.", "search": "The learned potential PET-MAD-S 1.6 proposed the structures: it dropped the atom on up to ten spots of each face (or of one, where they're alike) and put it at 16 random places in the sheet, all within 2.5 Å of the defect's middle, and relaxed 14 ways through, of which 3 had their minima relaxed in DFT. The minima and tops given here were then relaxed in rev-vdW-DF2, with every atom free and the cell fixed, the tops by a climbing elastic band. The atom was also dropped into the widest channel in rev-vdW-DF2 itself. The path is the lowest over all those hops, which may be joined through copies by symmetry. Hops that looked far lower than the highest weren't climbed. No path was tried on which the atom stays behind in place of one of the sheet's, so a lower route may exist.", "lab_check": "The barriers are unchecked, as we found no measured one for a metal's passage through a known opening. Against related measurements, mostly on supported sheets or bulk crystals, r²SCAN+rVV10 missed two of our marks. Taking a top under the free atom's energy plus 0.3 eV as passable, it gave 4 of 5 reported outcomes (3 of them inferred with DFT's help), but not the only one that was blocked, Au at bilayer silica. For K on graphene it gave a binding 46% (0.46 eV) stronger, and a height just over 7% lower, than those on graphite, against marks of 25% and 7%. It met our marks on 6 bond lengths in graphene's holes (1.2% off on average; 4 are EXAFS fits of N-doped carbon powders) and on adatoms' sites and magnetism (5 of 6 right, but not Co's site).", "known_errors": "The search can miss a lower path or minimum. A second one, with other random starts and twice the effort, moved 5 of 58 random cases' barriers by over 0.1 eV: one down by 0.4 eV (53%), and four up by 8 to 14%. Another learned potential led DFT to a barrier over 0.1 eV lower in 2 of 27 (by 4 to 5%), and to such a deeper minimum in 1 of 28 (by 7% of its binding). Cells about twice as large moved 10 barriers by 0.05 eV on average (1.5% of their mean, but 45% of the smallest), and their binding energies by up to 7%, though the cases that depend most on the k-mesh weren't among them. In 4 cases VASP, on the same structures, differed by up to 0.02 eV in the barrier (at most 8%) and up to 0.13 eV in the binding energy (29% of that one).", "definitions": "A minimum counts if the guest has pulled none of the sheet's atoms from its place and lies within 3.3 Å of the defect's axis, or else only where no other was found. A landing is the lowest such one that an atom dropped from that side relaxed into, which can lie within the sheet, or at which the proposed paths stopped at over 2.1 Å from the middle on that side, if the way from there has the same top. A barrier is the path's top over that landing, so it leaves out the energy to get away again afterwards. The binding energy is the free atom's and the empty sheet's, less that of the deepest minimum that counts, which needn't lie on the path. A height is over the sheet's middle plane, as that lies about the atom. The solid metal is hcp Zn.", "empty_sheet": {"cell": "Nb16S31", "unstrained_lattice_constant_A": 3.332, "faces_are_alike": false, "widest_straight_channel_radius_to_the_nuclei_A": 1.91, "cell_moment_muB": {"rev-vdW-DF2": 0.0, "r²SCAN+rVV10": 0.02, "RPBE": 0.0}, "work_function_of_the_upper_face_eV": 6.08, "about": "This is the lowest form that was found from starts near the plain cut. One whose atoms have hopped to other sites could be lower.", "largest_move_as_the_opening_relaxed_A": 0.56}, "free_atom_moment_muB": {"rev-vdW-DF2": 0.0, "r²SCAN+rVV10": 0.0, "RPBE": 0.0}, "outcome": "On the way from below the atom meets a trap, out of which it has to climb about 2.9 eV in rev-vdW-DF2, more than the barrier from that side.", "energies": {"barrier_from_above_eV": {"rev-vdW-DF2": 2.81, "r²SCAN+rVV10": 2.69, "RPBE": 2.63}, "barrier_from_below_eV": {"rev-vdW-DF2": 2.19, "r²SCAN+rVV10": 2.16, "RPBE": 2.08}, "binding_energy_eV": {"rev-vdW-DF2": 1.12, "r²SCAN+rVV10": 1.39, "RPBE": 0.66}, "top_over_the_free_atom_eV": {"rev-vdW-DF2": 1.69, "r²SCAN+rVV10": 1.3, "RPBE": 1.97}, "deepest_minimum_over_the_solid_metal_eV": {"rev-vdW-DF2": -0.02}, "top_over_the_solid_metal_eV": {"rev-vdW-DF2": 2.79}, "deepest_minimum_over_an_adatom_on_the_perfect_sheet_eV": {"rev-vdW-DF2": 0.04, "r²SCAN+rVV10": -0.16, "RPBE": -0.04}, "top_over_an_adatom_on_the_perfect_sheet_eV": {"rev-vdW-DF2": 2.85, "r²SCAN+rVV10": 2.54, "RPBE": 2.59}}, "agreement": {"barrier_from_above": "The 3 functionals span 0.18 eV (6% of rev-vdW-DF2's value), and agree on the sign.", "binding_energy": "The 3 functionals span 0.73 eV (65% of rev-vdW-DF2's value), and agree on the sign.", "top_over_the_free_atom": "The 3 functionals span 0.67 eV (40% of rev-vdW-DF2's value), and agree on the sign."}, "rates": {"about": "log₁₀ of the passages a second of an atom at the upper landing, by Arrhenius's law with an assumed, and not calculated, attempt frequency of 10¹³ per second. It leaves out getting away on the far side, and the atom's leaving by easier ways.", "at_100_C": {"rev-vdW-DF2": -25.0, "r²SCAN+rVV10": -23.3, "RPBE": -22.5, "spread_in_decades": 2.4}, "at_400_C": {"rev-vdW-DF2": -8.0, "r²SCAN+rVV10": -7.1, "RPBE": -6.7, "spread_in_decades": 1.3}}, "landing_from_above": {"height_A": 1.93, "nearest_neighbours_A": {"Nb": [2.88, 2.88, 2.89]}, "guest_hirshfeld_moment_muB": 0.0, "guest_bader_charge_e": 0.23, "largest_move_of_a_sheet_atom_A": 0.46, "cell_moment_muB": {"rev-vdW-DF2": 0.0, "r²SCAN+rVV10": 5.12, "RPBE": 0.12}, "work_function_of_the_upper_face_eV": 5.84}, "landing_from_below": {"height_A": -3.08, "nearest_neighbours_A": {"S": [2.46, 2.49, 2.49]}, "guest_hirshfeld_moment_muB": 0.0, "guest_bader_charge_e": 0.6, "largest_move_of_a_sheet_atom_A": 0.24, "cell_moment_muB": {"rev-vdW-DF2": 0.0, "r²SCAN+rVV10": 0.05, "RPBE": 0.0}, "work_function_of_the_upper_face_eV": 6.08}, "top_of_the_path": {"height_A": -1.7, "nearest_neighbours_A": {"S": [2.26, 2.33, 2.35], "Nb": [2.91]}, "guest_hirshfeld_moment_muB": 0.0, "guest_bader_charge_e": 0.73, "sheet_bonds_opened": ["Nb–S from 2.38 to 3.61 Å", "Nb–S from 2.43 to 3.95 Å", "Nb–S from 2.49 to 4.67 Å"], "sheet_bonds_made": ["Nb–S from 3.93 to 2.40 Å"], "largest_move_of_a_sheet_atom_A": 2.04, "cell_moment_muB": {"rev-vdW-DF2": 0.0, "r²SCAN+rVV10": 0.63, "RPBE": 0.0}, "work_function_of_the_upper_face_eV": 5.85, "energy_of_bending_the_sheet_alone_eV": 2.81}, "path": {"about": "From above to below, in rev-vdW-DF2, without the finer mesh. Energies count from the landing from above, and the images' include the smearing's entropy.", "steps": [{"minimum_eV": 0.0, "height_A": 1.93, "nearest_neighbours_A": {"Nb": [2.88, 2.88, 2.89]}}, {"hop": "climbed", "top_eV": 1.59, "images_height_A": [1.93, 1.93, 1.8, 1.71, 1.66, 1.63], "images_eV": [0.01, 0.14, 0.64, 1.39, 1.59, 1.5], "images_cell_moment_muB": [0, 0, 0, 0, 0, 0]}, {"minimum_eV": 1.5, "height_A": 1.63, "nearest_neighbours_A": {"S": [2.22, 2.33, 2.41]}}, {"hop": "climbed", "top_eV": 2.84, "images_height_A": [1.63, 0.9, 0.07, -0.76, -1.39, -1.41, -1.7, -1.84, -2.22], "images_eV": [1.5, 1.97, 2.33, 2.83, 2.7, 2.78, 2.86, 2.25, 1.94], "images_cell_moment_muB": [0, 0, 0, 0, 0, 0, 0, 0, 0], "its_dips_relaxed": [{"minimum_eV": 2.66, "height_A": -0.97, "nearest_neighbours_A": {"S": [2.22, 2.32, 2.38], "Nb": [2.9, 3.05]}}]}, {"minimum_eV": 1.93, "height_A": -2.22, "nearest_neighbours_A": {"S": [2.27, 2.31, 2.41], "Nb": [2.96]}}, {"hop": "climbed", "top_eV": 2.01, "images_height_A": [-2.22, -1.95, -1.93, -1.94, -1.97, -2.0, -2.07, -2.15], "images_eV": [1.94, 1.95, 1.98, 2.0, 2.02, 2.02, 2.0, 1.99], "images_cell_moment_muB": [0, 0, 0, 0, 0, 0, 0, 0]}, {"minimum_eV": 1.99, "height_A": -2.15, "nearest_neighbours_A": {"S": [2.38, 2.42], "Nb": [2.84]}}, {"hop": "climbed", "top_eV": 2.02, "images_height_A": [-2.15, -1.99, -2.05, -2.36, -3.67, -3.0], "images_eV": [1.99, 2.02, 0.37, 0.24, 0.98, 0.71], "images_cell_moment_muB": [0, 0, 0, 0, 0, 0], "its_dips_relaxed": [{"minimum_eV": 0.0, "height_A": -2.0, "nearest_neighbours_A": {"Nb": [2.88, 2.88, 2.89]}}]}, {"minimum_eV": 0.72, "height_A": -3.0, "nearest_neighbours_A": {"S": [2.36, 2.41, 2.41], "Nb": [3.07]}}, {"hop": "climbed", "top_eV": 0.75, "images_height_A": [-3.0, -3.38, -3.41, -3.27, -3.08], "images_eV": [0.71, 0.75, 0.73, 0.66, 0.62], "images_cell_moment_muB": [0, 0, 0, 0, 0]}, {"minimum_eV": 0.62, "height_A": -3.08, "nearest_neighbours_A": {"S": [2.46, 2.49, 2.49]}}], "crosses_this_far_from_the_axis_A": 1.9, "higher_paths_tops_eV": [3.33, 3.6]}, "structures": {"about": "Cartesian positions in Å, from rev-vdW-DF2, of the guest and of 24 of the sheet's atoms about its way.", "cell": [[13.329, 0.0, 0.0], [-6.664, 11.543, 0.0], [0.0, 0.0, 17.0]], "empty": ["Nb -1.89 1.09 -0.05", "S 0.00 0.00 -1.00", "Nb -3.37 3.80 0.00", "S -1.65 2.89 1.57", "S -1.70 2.93 -1.62", "Nb 0.01 -2.19 -0.06", "S 1.67 -2.87 1.56", "S 1.69 -2.93 -1.63", "Nb 1.90 1.09 -0.06", "S 3.32 -0.01 1.56", "S 3.38 0.00 -1.63", "Nb 0.00 3.83 -0.02", "S 1.65 2.88 1.57", "S 1.69 2.93 -1.63", "Nb 3.33 -1.92 -0.03", "S -4.97 -2.87 1.56", "S -4.99 -2.88 -1.57", "Nb -4.98 1.02 0.00", "S -3.33 -0.01 1.57", "S -3.38 0.00 -1.62", "Nb -1.61 -4.82 0.00", "Nb -3.31 -1.92 -0.02", "S -1.67 -2.87 1.57", "S -1.69 -2.93 -1.63"], "landing_from_above": ["Zn -0.01 0.00 1.96", "Nb -1.76 1.01 -0.09", "S 0.01 0.00 -1.46", "Nb -3.34 3.79 0.02", "S -1.63 2.85 1.57", "S -1.67 2.91 -1.61", "Nb 0.00 -2.03 -0.08", "S 1.65 -2.84 1.57", "S 1.68 -2.90 -1.61", "Nb 1.76 1.01 -0.08", "S 3.29 -0.01 1.57", "S 3.36 0.00 -1.61", "Nb 0.00 3.82 -0.02", "S 1.64 2.85 1.57", "S 1.68 2.91 -1.61", "Nb 3.30 -1.91 -0.02", "S -4.97 -2.87 1.57", "S -4.99 -2.88 -1.56", "Nb -4.96 1.00 0.01", "S -3.29 -0.01 1.56", "S -3.35 0.00 -1.61", "Nb -1.62 -4.79 0.01", "Nb -3.31 -1.91 -0.02", "S -1.65 -2.84 1.57", "S -1.68 -2.90 -1.61"], "landing_from_below": ["Zn -1.48 -0.86 -3.04", "Nb -1.81 1.09 0.05", "S -0.04 -0.02 -1.24", "Nb -3.34 3.81 0.01", "S -1.65 2.91 1.61", "S -1.68 2.89 -1.58", "Nb 0.03 -2.11 0.05", "S 1.69 -2.89 1.61", "S 1.66 -2.90 -1.58", "Nb 1.82 1.05 -0.09", "S 3.29 0.00 1.55", "S 3.36 -0.01 -1.64", "Nb 0.01 3.84 -0.01", "S 1.65 2.85 1.55", "S 1.67 2.92 -1.64", "Nb 3.32 -1.90 -0.01", "S -4.99 -2.88 1.56", "S -4.99 -2.88 -1.59", "Nb -4.99 0.99 0.00", "S -3.31 -0.02 1.59", "S -3.32 0.01 -1.60", "Nb -1.64 -4.81 0.00", "Nb -3.35 -1.93 -0.02", "S -1.68 -2.86 1.59", "S -1.65 -2.88 -1.60"], "top_of_the_path": ["Zn -1.30 -0.54 -1.88", "Nb -2.61 2.52 -1.31", "S -0.31 0.14 0.12", "Nb -3.77 3.97 0.86", "S -1.67 2.82 0.84", "S -0.91 3.02 -2.71", "Nb 0.11 -2.19 0.06", "S 1.70 -2.94 1.65", "S 1.72 -3.04 -1.55", "Nb 1.91 0.96 -0.17", "S 3.26 -0.05 1.55", "S 3.45 -0.12 -1.66", "Nb 0.15 3.86 -0.51", "S 1.57 2.85 1.31", "S 1.94 2.80 -1.81", "Nb 3.35 -2.00 0.00", "S -4.97 -2.96 1.55", "S -4.95 -2.84 -1.60", "Nb -5.08 0.79 0.29", "S -3.33 -0.04 1.61", "S -3.43 0.22 -1.82", "Nb -1.60 -4.88 0.02", "Nb -3.39 -1.91 0.04", "S -1.67 -2.88 1.56", "S -1.68 -2.85 -1.61"]}, "run_times": ["relaxation with rev-vdW-DF2 in our DFT code (3 atoms): 11 s on 8 vCPUs (AMD EPYC).", "starting structures, relaxed by the learned potential PET-MAD-S 1.6 (47 atoms): 49 s on 4 vCPUs (AMD EPYC).", "rev-vdW-DF2 relaxations in our DFT code, with searches for lower electronic states, 30 runs (47 to 48 atoms): 53 to 533 s each on 16 vCPUs (AMD EPYC, Intel Xeon).", "a search for resting places and paths, by the learned potential PET-MAD-S 1.6 (48 atoms): 1,540 s on 8 vCPUs (AMD EPYC).", "rev-vdW-DF2 climbing elastic band in our DFT code, with a search for lower electronic states at its top, 8 runs (48 atoms): 224 to 510 s each on 16 vCPUs (AMD EPYC, Intel Xeon).", "single points in our DFT code, with searches for lower electronic states, by rev-vdW-DF2, r²SCAN+rVV10, RPBE, 5 runs (1 to 48 atoms): 28 to 6,052 s each on 16 vCPUs (AMD EPYC, Intel Xeon).", "single points in our DFT code, with searches for lower electronic states, by rev-vdW-DF2 (47 atoms): 88 s on 16 vCPUs (AMD EPYC).", "rev-vdW-DF2 relaxation of the solid metal in our DFT code (2 atoms): 35 s on 8 vCPUs (Intel Xeon)."]}